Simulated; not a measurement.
{"formula": "LaNiRuSi2", "space_group": "I-4m2", "property": "plasma frequency and Fermi velocity", "method": {"name": "r²SCAN", "program": "The DFT code and BoltzTraP2 26.3.1", "known_error": "In our tests on 28 metals, its plasma frequencies missed the measured ones by 13% in the median and were mostly too high, most of all in the magnets Fe and FeSn, at 1.7 and 2.6 times the measured."}, "notes": ["BoltzTraP2 interpolated the bands from 210 irreducible k-points. The sums over the Fermi surface are at 300 K, without spin–orbit coupling. The plasma frequency is Drude's, unscreened. All electrons are taken to have one mean free path λ, which isn't calculated. Correlations that make electrons heavier are left out."], "structure": {"cell": {"a": 4.035, "c": 10.475}, "sites": [["La", "2a", 0, 0, 0], ["Ni", "2c", 0, 0.5, 0.25], ["Ru", "2d", 0, 0.5, 0.75], ["Si", "4e", 0, 0, 0.3661]], "relaxed_in": "r²SCAN", "starting_structure": "a calculated one from the Alexandria database"}, "values": {"plasma_frequency_eV": 4.05, "rms_fermi_velocity_1e5_m_per_s": 5.01, "resistivity_times_mean_free_path_1e-16_ohm_m2": 15.4, "lowest_plasma_frequency_eV": 3.43, "highest_plasma_frequency_eV": 5.06, "resistivity_times_mean_free_path_along_best_axis_1e-16_ohm_m2": 10.5, "resistivity_times_mean_free_path_along_worst_axis_1e-16_ohm_m2": 20.3}, "ground_state": {"method": "r²SCAN", "program": "dft", "energy_above_hull_meV_per_atom": 36, "magnetic_order": "none"}, "notes_on_the_results": {"notes": ["The plasma frequency is 3.43 eV in the ab plane and 5.06 along c, with a root mean square of 4.05. On their own k-mesh, these sums have 0.43 states per eV and atom at the Fermi level.", "The resistivity times λ is 20.3 × 10⁻¹⁶ Ω m² in the ab plane and 10.5 along c, with a harmonic mean of 15.4."]}, "run_times": {"this_property": ["r²SCAN single point with band energies, 3 runs (5 atoms, 512 k-points): from 12 s (bands at 89 k-points) to 24 s (bands at 320 k-points) on 4 vCPUs (AMD EPYC), summing to 55 s.", "BoltzTraP2, band interpolation and Boltzmann transport, 2 runs (5 atoms, 5 bands): 5 s (89 irreducible k-points) and 5 s (210 irreducible k-points) on 4 vCPUs (AMD EPYC).", "Together these used 4.3 vCPU-minutes."]}}